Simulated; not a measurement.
{"formula": "Cs2YbCl4", "space_group": "I4/mmm", "property": "band gap", "method": {"name": "HSE06, without phonons or spin–orbit coupling, but for the values that name the coupling", "program": "dft", "known_error": "In our tests on two compounds of divalent ytterbium, HSE06's gap without spin–orbit coupling was 0.3 and 0.85 eV narrower than the measured one."}, "notes": ["The change that spin–orbit coupling makes to the gap is from HSE06 made self-consistent with it.", "HSE06 puts ytterbium's filled 4f levels too high, so a gap that starts from them is too narrow, and far too narrow with the coupling.", "The remaining notes are on the crystal's structure and ground state.", "r²SCAN binds trivalent Yb too weakly, by about 0.6 eV for each Yb atom beyond its usual error, and divalent YbCl₂ by 0.4, in our tests against measurement.", "r²SCAN puts ytterbium's filled 4f states too high, so the real gap may be much wider than r²SCAN's.", "The ground state's two gaps alone don't show whether spin–orbit coupling has inverted the bands."], "structure": {"cell": {"a": 5.325, "c": 17.134}, "sites": [["Cs", "4e", 0, 0, 0.3571], ["Yb", "2a", 0, 0, 0], ["Cl", "4c", 0, 0.5, 0], ["Cl", "4e", 0, 0, 0.1585]], "relaxed_in": "r²SCAN+rVV10", "starting_structure": "a calculated one from the Materials Project"}, "values": {"band_gap_eV": 2.83, "gap_type": "direct", "valence_top_at": "Γ", "conduction_bottom_at": "Γ", "least_direct_gap_eV": 2.83, "band_gap_with_spin_orbit_eV": 2.2, "least_direct_gap_with_spin_orbit_eV": 2.2}, "ground_state": {"method": "r²SCAN+rVV10", "program": "dft", "energy_above_hull_meV_per_atom": 6, "band_gap_eV": 0.7, "band_gap_with_spin_orbit_eV": 0.19, "magnetic_order": "none"}, "run_times": {"this_property": ["HSE06 single point with band energies (7 atoms, 75 k-points, bands at 4 k-points): 70 s on 16 vCPUs (AMD EPYC).", "HSE06+SOC single point (7 atoms, 75 k-points): 3.3 min on 16 vCPUs (AMD EPYC).", "Together these used 72 vCPU-minutes."]}}